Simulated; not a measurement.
{"formula": "NaPb2InCl6", "space_group": "R3", "property": "electric field gradients and quadrupole couplings", "method": {"name": "r²SCAN+rVV10", "program": "dft", "known_error": "In our tests on 74 crystals, 83 quadrupole couplings of various elements lay typically 10% from the measured ones, and within 25% four times in five, though small ones can be far off."}, "notes": ["The gradients are for atoms at rest. Vzz is the tensor's principal value of largest size. A coupling is the size of eQVzz/h, for the isotope's tabulated quadrupole moment Q (Stone, IAEA, INDC(NDS)-0833, 2021). A site's number counts its element's sites in the structure's order.", "Spin–orbit coupling is left out, which can move the gradients at and beside Pb and In. In our tests it moved some heavy elements' by next to nothing, and Bi's in Bi₂Se₃ by over half.", "We haven't compared a gradient at Pb1 and Pb2 with measurement, so the known error doesn't cover it.", "The remaining notes are on the crystal's structure and ground state.", "Without spin–orbit coupling, the gap in r²SCAN+rVV10 of a halide of Tl or Pb is typically about 10% too narrow.", "With spin–orbit coupling a gap in r²SCAN+rVV10 is usually too narrow, so it needn't be nearer the real one than the gap without."], "caution": "The crystal's structure or ground state is in some doubt; see the notes after the results.", "values": {"sites": {"Na": {"Vzz_1e21_V_per_m2": 0.22, "asymmetry": 0.0, "isotope": "23Na", "quadrupole_coupling_size_MHz": 0.56, "highest_NQR_line_MHz": 0.28}, "Pb1": {"Vzz_1e21_V_per_m2": -4.86, "asymmetry": 0.0}, "Pb2": {"Vzz_1e21_V_per_m2": -0.72, "asymmetry": 0.0}, "In": {"Vzz_1e21_V_per_m2": 1.2, "asymmetry": 0.0, "isotope": "115In", "quadrupole_coupling_size_MHz": 22.4, "highest_NQR_line_MHz": 3.74}, "Cl1": {"Vzz_1e21_V_per_m2": 4.25, "asymmetry": 0.18, "Vzz_axis": "at 20° to its shortest bond (to Pb)", "isotope": "35Cl", "quadrupole_coupling_size_MHz": 8.39, "highest_NQR_line_MHz": 4.22}, "Cl2": {"Vzz_1e21_V_per_m2": 7.91, "asymmetry": 0.2, "Vzz_axis": "towards a neighbouring Pb", "isotope": "35Cl", "quadrupole_coupling_size_MHz": 15.6, "highest_NQR_line_MHz": 7.87}}}, "structure": {"cell": {"a": 7.657, "c": 17.155}, "sites": [["Na", "3a", 0, 0, 0], ["Pb", "3a", 0, 0, 0.2262], ["Pb", "3a", 0, 0, 0.7105], ["In", "3a", 0, 0, 0.4714], ["Cl", "9b", 0.0375, 0.3954, 0.2703], ["Cl", "9b", 0.0867, 0.7054, 0.7821]], "relaxed_in": "r²SCAN+rVV10", "starting_structure": "a calculated one from the Alexandria database"}, "ground_state": {"method": "r²SCAN+rVV10", "program": "dft", "energy_above_hull_meV_per_atom": 70, "magnetic_order": "none"}, "notes_on_the_results": {"notes": ["By Löwdin's projections, Cl1's p orbital along the axis of Vzz holds 1.77 electrons, and the two across it 1.87 each on average; Cl2's p orbital along the axis of Vzz holds 1.72 electrons, and the two across it 1.89 each on average. These counts move charge from anions to cations, so they compare only between sites with like neighbours, and to about 0.03 electron. In our tests an imbalance of under 0.2 electron followed the gradient poorly.", "The remaining notes are on the crystal's structure and ground state.", "The crystal's relaxation moved far from the starting structure."]}, "run_times": {"this_property": ["r²SCAN+rVV10 single point with electric field gradients (10 atoms, 5×5×5 k-mesh): 64 s on 4 vCPUs (Intel Xeon).", "r²SCAN+rVV10 single point (10 atoms, 5×5×5 k-mesh): 55 s on 4 vCPUs (Intel Xeon).", "Together these used 7.9 vCPU-minutes."]}}